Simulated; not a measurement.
{"formula": "CaAu10Sn", "space_group": "Pmmm", "property": "electric field gradients and quadrupole couplings", "method": {"name": "r²SCAN", "program": "dft", "known_error": "These runs use's own PAW data, which differ from the ground state's."}, "notes": ["The gradients are for atoms at rest. Vzz is the tensor's principal value of largest size. A coupling is the size of eQVzz/h, for the isotope's tabulated quadrupole moment Q (Stone, IAEA, INDC(NDS)-0833, 2021). A site's number counts its element's sites in the structure's order.", "Spin–orbit coupling is left out, which can move the gradients at and beside Au and Sn. In our tests it moved some heavy elements' by next to nothing, and Bi's in Bi₂Se₃ by over half."], "caution": "Some of these results are doubtful; see the notes after them.", "values": {"sites": {"Ca": {"Vzz_1e21_V_per_m2": 2.22, "asymmetry": 0.14, "isotope": "43Ca", "quadrupole_coupling_size_MHz": 2.19, "highest_NQR_line_MHz": 0.468}, "Au1": {"Vzz_1e21_V_per_m2": 22.5, "asymmetry": 0.92, "Vzz_axis": "along b", "isotope": "197Au", "quadrupole_coupling_size_MHz": 298, "highest_NQR_line_MHz": 169}, "Au2": {"Vzz_1e21_V_per_m2": -24.7, "asymmetry": 0.8, "Vzz_axis": "along c", "isotope": "197Au", "quadrupole_coupling_size_MHz": 327, "highest_NQR_line_MHz": 180}, "Au3": {"Vzz_1e21_V_per_m2": -23.1, "asymmetry": 0.2, "Vzz_axis": "along a", "isotope": "197Au", "quadrupole_coupling_size_MHz": 305, "highest_NQR_line_MHz": 154}, "Au4": {"Vzz_1e21_V_per_m2": -23.3, "asymmetry": 0.03, "Vzz_axis": "along a", "isotope": "197Au", "quadrupole_coupling_size_MHz": 309, "highest_NQR_line_MHz": 154}, "Au5": {"Vzz_1e21_V_per_m2": 23.7, "asymmetry": 0.96, "Vzz_axis": "at 61° to its shortest bond (to Au)", "isotope": "197Au", "quadrupole_coupling_size_MHz": 313, "highest_NQR_line_MHz": 179}, "Sn": {"Vzz_1e21_V_per_m2": 8.67, "asymmetry": 0.25}}}, "structure": {"cell": {"a": 4.656, "b": 5.589, "c": 9.522}, "sites": [["Ca", "1a", 0, 0, 0], ["Au", "1d", 0.5, 0, 0.5], ["Au", "1f", 0.5, 0.5, 0], ["Au", "2q", 0, 0, 0.3358], ["Au", "2r", 0, 0.5, 0.1735], ["Au", "4v", 0.5, 0.2453, 0.2444], ["Sn", "1g", 0, 0.5, 0.5]], "relaxed_in": "r²SCAN", "starting_structure": "a calculated one from the Alexandria database"}, "ground_state": {"method": "r²SCAN", "program": "dft", "energy_above_hull_meV_per_atom": 76, "magnetic_order": "none"}, "notes_on_the_results": {"notes": ["By Löwdin's projections in the DFT code, Au2's d orbitals hold 9.74 electrons, and dxy + dx²−y² − (dxz + dyz)/2 − dz² is +0.04, with z along the axis of Vzz; Au4's d orbitals hold 9.74 electrons, and dxy + dx²−y² − (dxz + dyz)/2 − dz² is +0.02, with z along the axis of Vzz; Au5's d orbitals hold 9.75 electrons, and dxy + dx²−y² − (dxz + dyz)/2 − dz² is −0.04, with z along the axis of Vzz. These counts move charge from anions to cations, so they compare only between sites with like neighbours, and to about 0.03 electron. A positive imbalance makes Vzz more positive, but uneven p orbitals, which aren't counted, often outweigh it.", "The gradient at Au1, Au2, Au3, Au4 and Au5 is less sure than the known error says. Those of linear gold(I) were 11 to 38% too small, and those of square-planar gold(III) up to 1.9 mm/s off, most of all where the measured one is near zero.", "At Ca and Sn, a coarser mesh of k-points may change the gradient by up to a quarter, or by 0.04 × 10²¹ V/m² where it is small.", "Where the asymmetry is near 1, Vzz's sign and axis say little."]}, "run_times": {"this_property": ["r²SCAN single point with electric field gradients (12 atoms, 792 k-points): 3.9 min on 4 vCPUs (Intel Xeon).", "r²SCAN single point with electric field gradients on a coarser k-mesh as a check (12 atoms, 378 k-points): 71 s on 4 vCPUs (Intel Xeon).", "r²SCAN single point (12 atoms, 378 k-points): 37 s on 16 vCPUs (Intel Xeon).", "Together these used 30 vCPU-minutes."]}}